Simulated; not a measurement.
{"formula": "Cs8Au3I4", "space_group": "C2/m", "property": "orbital make-up of the electronic states", "method": {"name": "r²SCAN+rVV10, with Löwdin's projections of the states", "program": "our DFT code", "known_error": "In our tests on 61 crystals, our DFT code and VASP agreed within 0.05 eV on a centre and 1 point on a share nine times in ten, but another choice of orbitals often changes a share by 10 to 60% of itself, and typically moves a centre by 0.1 eV, or by 0.3 for an early metal's d and 0.7 for a metal's p."}, "notes": ["Our DFT code projects the states on free atoms' orbitals, made orthogonal by Löwdin's method, and our own script averages over energy, so counts and shares are approximate.", "A shell's centre is the mean energy of the middle 80% of its filled states, over all its element's atoms, and its marks are the means around their 10% and 90% points. Its count includes its share of the bonds, so a formally empty shell has one too.", "Energies are from the valence-band top, and states are counted down to −12 eV, or −17 for Cs 5p and I 5p. A shell may have gaps between its marks, so its centre is a mean and needn't be a level. Weight in a distant band can pull a mark far out, and the centre too.", "The shares of the highest filled and the lowest empty state are means over any states that are degenerate with them. Those within 0.3 eV can differ, since a flatter band nearby can outweigh that state.", "The empty d shell of Cs isn't projected on, so the other atoms' shares take in part of that weight.", "These states are calculated without spin–orbit coupling, which would split Au 5d, Cs 5p and I 5p.", "The remaining notes are on the crystal's structure and ground state.", "r²SCAN+rVV10 can choose the wrong magnetic order, or give one to a crystal that really has none."], "caution": "Some of these results are doubtful; see the notes after them.", "structure": {"cell": {"a": 14.95, "b": 14.935, "c": 10.498, "beta": 134.66}, "sites": [["Cs", "4g", 0, 0.243, 0], ["Cs", "4h", 0, 0.2459, 0.5], ["Cs", "4i", 0.2414, 0, 0.489], ["Cs", "4i", 0.2391, 0, 0.991], ["Au", "2a", 0, 0, 0], ["Au", "4f", 0.25, 0.25, 0.5], ["I", "2b", 0, 0.5, 0], ["I", "2d", 0, 0.5, 0.5], ["I", "4e", 0.25, 0.25, 0]], "relaxed_in": "r²SCAN+rVV10", "starting_structure": "a calculated one from the Alexandria database"}, "values": {"filled_shells": {"Cs 5p": {"electrons_per_atom": 6.0, "centre_eV": -10.48, "lower_mark_eV": -10.6, "upper_mark_eV": -10.4}, "Au 5d": {"electrons_per_atom": 10.0, "centre_eV": -3.95, "lower_mark_eV": -4.1, "upper_mark_eV": -3.8}, "I 5p": {"electrons_per_atom": 5.7, "centre_eV": -4.04, "lower_mark_eV": -4.3, "upper_mark_eV": -3.8}}, "shares_within_0.3_eV_of_the_valence_band_top_percent": {"I 5p": 3, "the rest": 97}, "shares_within_0.3_eV_of_the_conduction_band_bottom_percent": {"I 5p": 3, "the rest": 97}, "shares_of_the_highest_filled_state_percent": {"I 5p": 5, "the rest": 95}, "shares_of_the_lowest_empty_state_percent": {"I 5p": 4, "the rest": 96}}, "ground_state": {"method": "r²SCAN+rVV10", "program": "our DFT code", "energy_above_hull_meV_per_atom": 91, "magnetic_order": "antiferromagnetic"}, "notes_on_the_results": {"notes": ["The highest energy at which Cs 5p holds most of the states is −10.29 eV, and the next band begins 5.80 eV above that.", "The rest of the states lies in shells that aren't named, such as most elements' outer s, or in no orbital, as between the atoms. At the valence-band top and conduction-band bottom it is so large that the named shells are a poor description. Most metals' empty p shells aren't projected on, so their neighbours' counts and shares take in part of that weight.", "The remaining notes are on the crystal's structure and ground state.", "Each spin is spread over several atoms or lies between them. The spin density's absolute value adds up to 0.94 μB per formula unit, and the moments within atomic spheres, without their signs, to 0.10. The state that counts as parallel spins has a net moment of 1.00 μB per formula unit.", "The ground state's band edges weren't searched for again with spin–orbit coupling, so its gap with that may be too wide."]}, "run_times": {"this_property": ["Our DFT code, r²SCAN+rVV10 single point with density of states (30 atoms, 3×3×3 k-mesh, 144-point k-mesh for the density of states, spin-polarised): 17 min on 16 vCPUs (Intel Xeon)."]}}